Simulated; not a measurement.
{"formula": "SnV2O6", "space_group": "C2/m", "property": "dielectric response", "method": {"name": "r²SCAN+U (U = 1 eV on V) finite displacements for the vibrations and the Born charges, by forces and Berry phases, and HSE06 perturbation theory for the electronic permittivity, at 0 K, in its magnetic order", "program": "dft", "known_error": "In our tests of this method on magnetic insulators in which HSE06 gave a value, most of them with a U, the electronic permittivity was typically 5% from the measured one (12 crystals, whose mean errors reached 10%), and the static one typically 7% (15, many measured at room temperature, whose mean errors reached 21%)."}, "notes": ["Perturbation theory here doesn't take r²SCAN with spin, so the electronic permittivity is HSE06's, on the same structure.", "HSE06, or a U, can also open a gap in a crystal that is really a metal, and an insulator's response then doesn't apply to it.", "The indices and the reflectance, at normal incidence, hold well below the gap and above the vibrations, and the polarisability is by Clausius and Mossotti's relation. A single permittivity is a mean over directions, and the single index and the reflectance follow from the mean electronic permittivity. The principal indices are listed lowest first, and the birefringence is their spread.", "Tensors have x along a and y in the plane of a and b.", "The listed frequencies are harmonic, at Γ and transverse, with each degenerate set given once. Stability away from Γ wasn't calculated.", "The static permittivity is for a cell that keeps its shape, so it leaves out any part from a piezoelectric strain.", "The remaining notes are on the crystal's structure and ground state.", "Without a U, r²SCAN can turn an insulating oxide or halide with moments into a metal.", "r²SCAN can give a metal moments that are too large, or that the real one lacks, and can choose the wrong order."], "caution": "Some of these results are doubtful; see the notes after them.", "values": {"static_permittivity": 23.8, "electronic_permittivity": 5.69, "ionic_permittivity": 18.1, "refractive_index": 2.38, "principal_refractive_indices": [2.204, 2.339, 2.595], "birefringence": 0.391, "reflectance_below_the_gap": 0.167, "electronic_polarisability_Å3_per_formula_unit": 14.7, "static_permittivity_tensor": [[24.0, 0, 3.9], [0, 28.4, 0], [3.9, 0, 18.8]], "electronic_permittivity_tensor": [[5.44, 0, 0.13], [0, 6.73, 0], [0.13, 0, 4.89]], "born_charges_e": [{"site": "Sn", "mean": 4.91, "tensor": [[4.65, 0, -0.89], [0, 4.89, 0], [0.08, 0, 5.18]]}, {"site": "V", "mean": 5.64, "tensor": [[5.48, 0.26, 0.69], [-0.35, 7.31, 0.2], [0.28, -0.1, 4.15]]}, {"site": "O1", "mean": -2.53, "tensor": [[-3.64, 0.2, 0.47], [0.4, -1.24, 0.07], [0.35, -0.08, -2.72]]}, {"site": "O2", "mean": -2.44, "tensor": [[-2.23, 0, -0.98], [0.01, -2.31, -0.03], [-1.13, -0.02, -2.79]]}, {"site": "O3", "mean": -3.13, "tensor": [[-1.94, -0.24, 0.27], [0.21, -6.21, 0.02], [0.46, 0.14, -1.24]]}], "infrared_active_frequencies_cm-1": [129, 175, 196, 203, 245, 254, 257, 285, 293, 301, 339, 340, 361, 380, 400, 443, 454, 488, 558, 603, 626, 669, 735, 735], "permittivity_that_each_adds": [0.06, 2.18, 0.09, 0.16, 2.35, 0.89, 0.01, 1.54, 1.93, 1.0, 0.01, 1.19, 0.32, 1.08, 1.2, 0.87, 0.25, 0.01, 0.2, 1.84, 0.23, 0.66, 0.0, 0.0], "other_optical_frequencies_cm-1": [], "highest_polar_longitudinal_frequency_cm-1": 933}, "structure": {"cell": {"a": 9.637, "b": 3.471, "c": 6.721, "beta": 116.88}, "sites": [["Sn", "2a", 0, 0, 0], ["V", "4i", 0.1663, 0, 0.6128], ["O", "4i", 0.0211, 0, 0.7076], ["O", "4i", 0.3024, 0, 0.4269], ["O", "4i", 0.3529, 0, 0.8893]], "relaxed_in": "r²SCAN", "starting_structure": "a calculated one from the Alexandria database"}, "ground_state": {"method": "r²SCAN", "program": "dft", "energy_above_hull_meV_per_atom": 88, "magnetic_order": "ferromagnetic", "kind_of_order_is_decided_in_this_method": false}, "notes_on_the_results": {"notes": ["In r²SCAN the gap is under 0.3 eV, so the crystal was relaxed again in r²SCAN+U, with a U of 1 eV on V. These results are for that crystal, and the structure that is given is the one from which it began. The new cell is 0.4% larger, with the space group C2, and its gap on the k-mesh is 0.42 eV. Any axes, sites and symmetries in these results are that group's.", "Of the 18.1 that the ions add to the mean permittivity, 2.35 comes from the vibration at 245 cm⁻¹ (kinetic energy 50% O and 43% Sn), 2.18 from that at 175 cm⁻¹ (43% Sn, 43% O and 14% V) and 1.93 from that at 293 cm⁻¹ (72% O and 27% V). The polar vibrations' mean frequency, weighted by what each adds and taken over inverse squares, is 283 cm⁻¹.", "The lowest optical vibration's kinetic energy is 55% Sn, 34% V and 11% O, and the highest one's 96% O.", "The crystal has no gap in r²SCAN, and a separate run found one of 1.60 eV in HSE06. That gap is from a start with the d or f orbitals filled another way, which ends 55 meV per atom below the usual start, with no atom moved. That gap is without spin–orbit coupling, which could narrow or close it. A run from such a start needn't keep the magnetic order.", "Where the gap without exact exchange is narrow or closed, as it is here, HSE06's electronic permittivity can be far off.", "For comparison, the crystal was relaxed again and calculated wholly in PBEsol, with a U of 2.4 eV on V. Against the new cell's, its volume there is the same. Its gap on the k-mesh is then 0.44 eV. That gives a mean electronic permittivity of 8.62 and a static one of 27.6, with the lowest vibration at 124 cm⁻¹. That relaxation, and any run in PBEsol with phonons or Berry phases, count in this record's times, but not in its values.", "The remaining notes are on the crystal's structure and ground state.", "The magnetic order is undecided, since the lowest states are too close to rank with confidence."]}, "run_times": {"this_property": ["r²SCAN+U single point, 8 runs (9 atoms, spin-polarised): from 9 s (54 k-points, light settings) to 33 s (108 k-points) on 4 vCPUs (AMD EPYC), summing to 2.1 min.", "r²SCAN+U single point (9 atoms, 432 k-points, spin-polarised): 12 s on 16 vCPUs (AMD EPYC).", "r²SCAN+U search for the lowest filling of the orbitals, 3 runs (9 atoms, 30 k-points, spin-polarised, light settings): 10 to 95 s each on 4 vCPUs (AMD EPYC), summing to 2.8 min.", "r²SCAN+U relaxation, 4 runs (9 atoms, spin-polarised): from 11 s (200 k-points, 2 steps) to 31 s (432 k-points, 8 steps) on 16 vCPUs (AMD EPYC), summing to 76 s.", "r²SCAN+U single point with band energies, 2 runs (9 atoms, 432 k-points, spin-polarised): 11 s (bands at 20 k-points) and 25 s (bands at 349 k-points) on 16 vCPUs (AMD EPYC).", "r²SCAN+U finite-difference Γ-point phonons with their ground state (9 atoms, 432 k-points, spin-polarised): 9.2 min on 16 vCPUs (AMD EPYC).", "r²SCAN+U single point with Berry-phase polarisation, 28 runs (9 atoms, 11×11×11 k-mesh, spin-polarised): 30 to 78 s each on 16 vCPUs (AMD EPYC), summing to 28 min.", "HSE06 single point (9 atoms, 100 k-points, spin-polarised): 4.6 min on 16 vCPUs (AMD EPYC).", "HSE06 DFPT permittivity and Born charges with their ground state (9 atoms, 100 k-points, further k-points of its own for the field's response, spin-polarised): 2.7 min on 32 vCPUs (AMD EPYC).", "PBEsol+U single point, 5 runs (9 atoms, spin-polarised): from 7 s (60 k-points, light settings) to 30 s (480 k-points) on 4 vCPUs (AMD EPYC), summing to 68 s.", "PBEsol+U search for the lowest filling of the orbitals, 2 runs (9 atoms, 30 k-points, spin-polarised, light settings): 6 to 28 s each on 4 vCPUs (AMD EPYC).", "PBEsol+U relaxation, 2 runs (9 atoms, spin-polarised): 11 s (432 k-points, 2 steps) and 18 s (200 k-points, 9 steps) on 16 vCPUs (AMD EPYC).", "PBEsol+U single point with band energies (9 atoms, 432 k-points, bands at 349 k-points, spin-polarised): 25 s on 16 vCPUs (AMD EPYC).", "PBEsol+U single point with band energies (9 atoms, 432 k-points, bands at 25 k-points, spin-polarised): 26 s on 4 vCPUs (AMD EPYC).", "PBEsol+U DFPT Γ-point phonons, permittivity and Born charges with their ground state (9 atoms, 432 k-points, further k-points of its own for the field's response, spin-polarised): 2.5 min on 16 vCPUs (AMD EPYC).", "Together these used 14 vCPU-hours."]}}